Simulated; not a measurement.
{"subject": "A step of wet etching: the Si–Ge bond of Si(GeH₃)F₂–GeH₃, attacked in water by OH⁻, with 3 further water molecules", "context": "The cluster is a free molecule that stands for one site of SiGe, with no lattice to hold it. The etchant is met in TMAH, KOH and ammonia baths. Clusters and etchants are crossed systematically, so this needn't be a workable etch, and one step's rate isn't a film's etch rate.", "cluster_smiles": "F[Si:1](F)([GeH3])[GeH3:2]", "etchant_smiles": "[OH-:3]", "numbered_atoms": "1 is the centre, 2 leaves it, and 3 or an atom like it attacks. Protons on N, O, S and halogens are free to move, so the names are of the starting forms.", "total_charge": -1, "method": {"search": "A learned potential (OrbMol-v2), with a correction for the solvent that we fitted to DFT, searched at random for the complexes, intermediates and saddles, with protons passing directly or by way of the other molecules. It kept only paths on which the named etchant breaks the named bond, though a water may bind the centre too, and which leave the cluster's other bonds whole. So an attack by another of the molecules, on another bond or on a capping group may be faster. Most of that search ran on a quicker network that we taught to copy the potential, which then refined the lowest. All structures are closed shells, so no path by way of radicals, or of the solid's own electrons and holes, was searched.", "structures_and_vibrations": "B3LYP-D4 in PySCF, in a C-PCM continuum of water with SMD's radii (but at least 2 Å for metals), then converged the lowest candidates, followed each saddle downhill to both its ends by relaxations in short steps, and gave the vibrations, by differences of its forces. Its basis is def2-SVP on H to F, and def2-TZVP on heavier atoms without the main groups' f functions, with diffuse functions on N, chalcogens and halogens. Every structure, vibration and energy here is from DFT or beyond. ", "energies": "Final energies are single points by PySCF, in the def2-TZVPD basis with density fitting, in SMD's continuum of water at 25 °C, with SMD18's radii for Br and I and at least 2 Å for each metal. Elements past Kr have def2's scalar-relativistic core potentials, and there is no other relativity, no spin–orbit coupling and no counterpoise correction. The second continuum is C-PCM, with 1.2 times the van der Waals radii (1.32 Å for H, and at least 2.4 Å for metals) and no surface tensions. The values in a vacuum are on the same structures. There most ions with two or more negative charges don't bind their last electrons, which only the basis holds in. CCSD(T) is a composite estimate of its basis limit in a vacuum, with ωB97M-V's solvation energy added: Hartree–Fock in quadruple zeta, MP2's correlation extrapolated from triple and quadruple zeta (both by PySCF), and Psi4's DLPNO-CCSD(T) less its local MP2 in triple zeta, with its normal cut-offs, but for a tight one on pairs and looser ones on triples. The bases are jun-cc-pV(n+d)Z for H, B to F and Al to Cl, cc-pwCVnZ for the d block, and aug-cc-pwCVnZ less its highest diffuse shell for the heavier p block, with core potentials from Cu on. The d block's outer cores and the heavier p block's d shells are correlated, and other cores are frozen. On 14 small reactions of ours, the local approximation was 0.014 eV (0.6% of their mean size) from canonical CCSD(T) on average, and at most 0.04 eV (3%), and bound every complex a little too weakly.", "charges_and_bond_orders": "Charges, Wiberg's bond orders (both in intrinsic atomic orbitals) and frontier levels are ωB97M-V's in SMD. Atoms are numbered by their lines in that point's own structure, and angles are in degrees.", "free_energies": "A free energy adds to each method's energy the zero-point and thermal terms of a rigid rotor and harmonic oscillator, with Grimme's free-rotor entropy for soft modes, at 1 mol/L. Each state is the lowest arrangement that was found for it, with no symmetry number or entropy of conformers, so values are for one bond. Changes of conformer and of hydrogen bonds, the moves of protons away from an intermediate's centre or within the reactants' and products' complexes, and a metal's uptake of water are all taken to be fast.", "barriers_and_rates": "The barrier is the largest rise in free energy along the path, from the separate reactants, their complex, or any intermediate that is reached before that rise's top. B3LYP-D4, with estimated thermal terms, judges which minima off the path are so reached. But where such a minimum seemed deep enough to raise the barrier, and its way in lay within about 30 kJ/mol of that top, ωB97M-V at 25 °C settles it for all methods. Every method's barrier is along the path that is lowest by ωB97M-V, which needn't be its own lowest. Rates are Eyring's, with no tunnelling or recrossing. The continuum is that of pure water at 25 °C at every temperature, which is a rough stand-in for a hot or concentrated bath, and its own entropy is counted in the energy. Bringing molecules together costs a gas's entropy here, so a barrier from the separate reactants probably grows too fast with temperature, by roughly 15 kJ/mol in 100 K, and these rates give no reliable activation energy."}, "known_errors": "These calculations missed their check against measurements, in every method. On 31 measured rates of molecules in water, ωB97M-V's barriers are 13 kJ/mol (17%) off on average, which is over a hundredfold in rate. It orders 49 of 53 clearly different pairs of molecules' rates rightly, but its differences are about as far off as the measured ones are large. Against 19 etch rates of Si, Ge and their compounds, each taken as one site's barrier, it's 27 kJ/mol (30%) off, and orders only 16 of 21 clear pairs rightly, so it doesn't predict selectivities. Its 22 activation energies are 30 kJ/mol (51%) too low on average. No molecule tested an oxidation, fluoride's attack on Si, or any bond of Si or Ge but Si–O, and nothing tested HfO₂, ZrO₂, a low-k film or any III–V compound but AlN. For bonds of Ge, ωB97M-V rightly makes SiGe slower than Si in TMAH, but with a barrier 40 kJ/mol (46%) too high. That of Ge in H₂O₂ is 57 (83%) too high, which wrongly makes it slower than Si there, though it really etches far faster. Water's own path also runs in such a bath, so a barrier above water's doesn't mean that this etchant slows the step. In our own tests, three new searches in place of the one, with an earlier and less thorough way of following them up, moved 102 barriers by 4 kJ/mol (6%) on average, 13 of them by over 10, and by at most 26. Converging and vibrating the structures again in a triple-zeta basis on every atom moved 21 smaller cases' barriers by 1.2 kJ/mol (1.4%) on average, and by at most 4. The forces leave out the grid's response. Adding it, on a finer grid, moved 34 structures' free energies by 0.3 kJ/mol on average (0.4% of a typical barrier), and by at most 3.", "separate_reactants": {"about": "The zero of every level is the cluster alone at 1 mol/L, and the etchant together with its waters at 1 mol/L, each in the continuum.", "cluster": {"centre": "Si2", "centre's_charge": 1.23, "centre's_neighbours": [{"atoms": "Si2–Ge5", "group": "GeH₃, which leaves", "length_ang": 2.396, "bond_order": 0.94, "charge": 0.19}, {"atoms": "Si2–F1", "group": "F", "length_ang": 1.631, "bond_order": 0.62, "charge": -0.59, "hydrogen_bonds_accepted": 0, "angle_from_the_leaving_atom": 109}, {"atoms": "Si2–F3", "group": "F", "length_ang": 1.631, "bond_order": 0.62, "charge": -0.59, "hydrogen_bonds_accepted": 0, "angle_from_the_leaving_atom": 108}, {"atoms": "Si2–Ge4", "group": "GeH₃", "length_ang": 2.396, "bond_order": 0.94, "charge": 0.19, "angle_from_the_leaving_atom": 119}], "highest_filled_eV": -9.366, "lowest_empty_eV": 1.004}, "etchant_with_its_waters": {"molecules": "OH⁻ + 3 H₂O", "highest_filled_eV": -9.85}}, "mechanism": "associative: the centre takes a new group, and the bond breaks afterwards", "lowest_path_found": [{"point": "the reactants' complex", "molecules": "Ge₂SiH₆F₂ + OH⁻ + 3 H₂O", "free_energy_at_25_C_kJ_per_mol": {"ωB97M-V": 39.2, "PBE0-D3(BJ)": 43.9, "r²SCAN-D4": 37.9, "LC-ωPBE-D3(BJ)": 44.5, "ωB97M-V in C-PCM": 39.1}, "energy_without_thermal_terms_by_ωB97M-V_kJ_per_mol": -24.5, "centre": "Si2", "centre's_charge": 1.21, "centre's_neighbours": [{"atoms": "Si2–Ge5", "group": "GeH₃, which leaves", "length_ang": 2.392, "bond_order": 0.94, "charge": 0.2}, {"atoms": "Si2–F1", "group": "F", "length_ang": 1.632, "bond_order": 0.61, "charge": -0.59, "hydrogen_bonds_accepted": 0, "angle_from_the_leaving_atom": 112}, {"atoms": "Si2–F3", "group": "F", "length_ang": 1.651, "bond_order": 0.58, "charge": -0.61, "hydrogen_bonds_accepted": 0, "angle_from_the_leaving_atom": 104}, {"atoms": "Si2–Ge4", "group": "GeH₃", "length_ang": 2.392, "bond_order": 0.94, "charge": 0.19, "angle_from_the_leaving_atom": 123}]}, {"point": "saddle 1", "what": "Between the two ends of its descents, Si2–O7 forms, H18 moves from O7 to O8 and H20 moves from O8 to O9.", "unstable_mode_per_cm": "802i", "that_mode_mostly_changes": ["O9–H20", "O8–H20"], "free_energy_at_25_C_kJ_per_mol": {"ωB97M-V": 35.9, "PBE0-D3(BJ)": 38.5, "r²SCAN-D4": 30.4, "LC-ωPBE-D3(BJ)": 39.7, "ωB97M-V in C-PCM": 33.2}, "energy_without_thermal_terms_by_ωB97M-V_kJ_per_mol": -22.4, "note": "By ωB97M-V, with the thermal terms, it lies under a neighbouring minimum, and so is no barrier from that side.", "centre": "Si2", "centre's_charge": 1.21, "centre's_neighbours": [{"atoms": "Si2–Ge5", "group": "GeH₃, which leaves", "length_ang": 2.391, "bond_order": 0.94, "charge": 0.19}, {"atoms": "Si2–F1", "group": "F", "length_ang": 1.654, "bond_order": 0.57, "charge": -0.61, "hydrogen_bonds_accepted": 0, "angle_from_the_leaving_atom": 104}, {"atoms": "Si2–F3", "group": "F", "length_ang": 1.632, "bond_order": 0.61, "charge": -0.59, "hydrogen_bonds_accepted": 0, "angle_from_the_leaving_atom": 112}, {"atoms": "Si2–Ge4", "group": "GeH₃", "length_ang": 2.391, "bond_order": 0.94, "charge": 0.2, "angle_from_the_leaving_atom": 123}, {"atoms": "Si2–O7", "group": "OH₂", "length_ang": 2.582, "bond_order": 0.12, "charge": -0.77, "hydrogen_bonds_accepted": 1, "angle_from_the_leaving_atom": 79}], "other_changing_bonds": [{"atoms": "O8–H20", "length_ang": 1.175, "bond_order": 0.47}, {"atoms": "O9–H20", "length_ang": 1.261, "bond_order": 0.4}]}, {"point": "intermediate 1", "what": "an adduct", "molecules": "Ge₂SiH₇OF₂⁻ + 3 H₂O", "free_energy_at_25_C_kJ_per_mol": {"ωB97M-V": -54.5, "PBE0-D3(BJ)": -44.5, "r²SCAN-D4": -49.8, "LC-ωPBE-D3(BJ)": -49.1, "ωB97M-V in C-PCM": -63.1}, "energy_without_thermal_terms_by_ωB97M-V_kJ_per_mol": -130.2, "centre": "Si2", "centre's_charge": 1.26, "centre's_neighbours": [{"atoms": "Si2–Ge5", "group": "GeH₃, which leaves", "length_ang": 2.405, "bond_order": 0.89, "charge": 0.12}, {"atoms": "Si2–F1", "group": "F", "length_ang": 1.8, "bond_order": 0.41, "charge": -0.65, "hydrogen_bonds_accepted": 1, "angle_from_the_leaving_atom": 91}, {"atoms": "Si2–F3", "group": "F", "length_ang": 1.738, "bond_order": 0.45, "charge": -0.66, "hydrogen_bonds_accepted": 0, "angle_from_the_leaving_atom": 90}, {"atoms": "Si2–Ge4", "group": "GeH₃", "length_ang": 2.402, "bond_order": 0.89, "charge": 0.14, "angle_from_the_leaving_atom": 122}, {"atoms": "Si2–O7", "group": "OH", "length_ang": 1.7, "bond_order": 0.68, "charge": -0.87, "hydrogen_bonds_accepted": 1, "angle_from_the_leaving_atom": 119}]}, {"point": "saddle 2", "what": "Between the two ends of its descents, Si2–Ge5 breaks.", "unstable_mode_per_cm": "32i", "that_mode_mostly_changes": ["Si2–Ge5"], "free_energy_at_25_C_kJ_per_mol": {"ωB97M-V": -30.1, "PBE0-D3(BJ)": -19.8, "r²SCAN-D4": -27.2, "LC-ωPBE-D3(BJ)": -4.3, "ωB97M-V in C-PCM": -41.6}, "energy_without_thermal_terms_by_ωB97M-V_kJ_per_mol": -102.6, "centre": "Si2", "centre's_charge": 1.57, "centre's_neighbours": [{"atoms": "Si2–Ge5", "group": "GeH₃, which leaves", "length_ang": 3.222, "bond_order": 0.22, "charge": -0.33}, {"atoms": "Si2–F1", "group": "F", "length_ang": 1.628, "bond_order": 0.6, "charge": -0.59, "hydrogen_bonds_accepted": 0, "angle_from_the_leaving_atom": 77}, {"atoms": "Si2–F3", "group": "F", "length_ang": 1.651, "bond_order": 0.56, "charge": -0.61, "hydrogen_bonds_accepted": 0, "angle_from_the_leaving_atom": 173}, {"atoms": "Si2–Ge4", "group": "GeH₃", "length_ang": 2.37, "bond_order": 0.92, "charge": 0.17, "angle_from_the_leaving_atom": 79}, {"atoms": "Si2–O6", "group": "OH", "length_ang": 1.633, "bond_order": 0.78, "charge": -0.9, "hydrogen_bonds_accepted": 1, "angle_from_the_leaving_atom": 86}]}, {"point": "intermediate 2", "what": "an intermediate with the bond broken and a new group on the centre", "molecules": "GeSiH₄OF₂ + GeH₃⁻ + 3 H₂O", "free_energy_at_25_C_kJ_per_mol": {"ωB97M-V": -43.8, "PBE0-D3(BJ)": -36.0, "r²SCAN-D4": -42.0, "LC-ωPBE-D3(BJ)": -19.8, "ωB97M-V in C-PCM": -51.4}, "energy_without_thermal_terms_by_ωB97M-V_kJ_per_mol": -110.7, "centre": "Si2", "centre's_charge": 1.67, "centre's_neighbours": [{"atoms": "Si2–Ge5", "group": "GeH₃, which leaves", "length_ang": 4.742, "bond_order": 0, "charge": -0.4}, {"atoms": "Si2–F1", "group": "F", "length_ang": 1.621, "bond_order": 0.61, "charge": -0.59, "hydrogen_bonds_accepted": 0, "angle_from_the_leaving_atom": 66}, {"atoms": "Si2–F3", "group": "F", "length_ang": 1.618, "bond_order": 0.62, "charge": -0.59, "hydrogen_bonds_accepted": 0, "angle_from_the_leaving_atom": 167}, {"atoms": "Si2–Ge4", "group": "GeH₃", "length_ang": 2.377, "bond_order": 0.91, "charge": 0.15, "angle_from_the_leaving_atom": 72}, {"atoms": "Si2–O6", "group": "OH", "length_ang": 1.609, "bond_order": 0.84, "charge": -0.94, "hydrogen_bonds_accepted": 0, "angle_from_the_leaving_atom": 84}]}, {"point": "saddle 3", "what": "Between the two ends of its descents, H18 moves from O6 to Ge5.", "unstable_mode_per_cm": "844i", "that_mode_mostly_changes": ["O6–H18", "Ge5–H18"], "free_energy_at_25_C_kJ_per_mol": {"ωB97M-V": -40.4, "PBE0-D3(BJ)": -34.9, "r²SCAN-D4": -47.8, "LC-ωPBE-D3(BJ)": -21.7, "ωB97M-V in C-PCM": -51.4}, "energy_without_thermal_terms_by_ωB97M-V_kJ_per_mol": -91.7, "centre": "Si2", "centre's_charge": 1.64, "centre's_neighbours": [{"atoms": "Si2–Ge5", "group": "GeH₃, which leaves", "length_ang": 4.279, "bond_order": 0, "charge": -0.18}, {"atoms": "Si2–F1", "group": "F", "length_ang": 1.624, "bond_order": 0.61, "charge": -0.59, "hydrogen_bonds_accepted": 0, "angle_from_the_leaving_atom": 87}, {"atoms": "Si2–F3", "group": "F", "length_ang": 1.625, "bond_order": 0.61, "charge": -0.59, "hydrogen_bonds_accepted": 0, "angle_from_the_leaving_atom": 92}, {"atoms": "Si2–Ge4", "group": "GeH₃", "length_ang": 2.374, "bond_order": 0.92, "charge": 0.17, "angle_from_the_leaving_atom": 148}, {"atoms": "Si2–O6", "group": "OH", "length_ang": 1.602, "bond_order": 0.87, "charge": -0.94, "hydrogen_bonds_accepted": 2, "angle_from_the_leaving_atom": 34}], "other_changing_bonds": [{"atoms": "Ge5–H18", "length_ang": 1.914, "bond_order": 0.46}, {"atoms": "O6–H18", "length_ang": 1.178, "bond_order": 0.45}]}, {"point": "the products' complex", "molecules": "GeSiH₅O₂F₂⁻ + GeH₄ + 2 H₂O", "free_energy_at_25_C_kJ_per_mol": {"ωB97M-V": -151.9, "PBE0-D3(BJ)": -125.8, "r²SCAN-D4": -142.8, "LC-ωPBE-D3(BJ)": -139.9, "ωB97M-V in C-PCM": -157.8}, "energy_without_thermal_terms_by_ωB97M-V_kJ_per_mol": -222.7, "centre": "Si2", "centre's_charge": 1.63, "centre's_neighbours": [{"atoms": "Si2–Ge5", "group": "GeH₄, which leaves", "length_ang": 4.533, "bond_order": 0, "charge": 0.39}, {"atoms": "Si2–F1", "group": "F", "length_ang": 1.714, "bond_order": 0.47, "charge": -0.66, "hydrogen_bonds_accepted": 0}, {"atoms": "Si2–F3", "group": "F", "length_ang": 1.755, "bond_order": 0.45, "charge": -0.67, "hydrogen_bonds_accepted": 0}, {"atoms": "Si2–Ge4", "group": "GeH₃", "length_ang": 2.398, "bond_order": 0.85, "charge": 0.1}, {"atoms": "Si2–O7", "group": "OH", "length_ang": 1.69, "bond_order": 0.68, "charge": -0.88, "hydrogen_bonds_accepted": 1}, {"atoms": "Si2–O9", "group": "OH", "length_ang": 1.692, "bond_order": 0.68, "charge": -0.87, "hydrogen_bonds_accepted": 1}]}], "barrier": {"at_25_C_kJ_per_mol": {"ωB97M-V": 39.2, "PBE0-D3(BJ)": 43.9, "r²SCAN-D4": 37.9, "LC-ωPBE-D3(BJ)": 44.8, "ωB97M-V in C-PCM": 39.1}, "range_over_the_methods_kJ_per_mol": 6.9, "that_range_as_percent_of_ωB97M-V's_barrier": 18, "by_ωB97M-V_it_runs": "from the separate reactants to the reactants' complex", "its_parts_by_ωB97M-V_kJ_per_mol": {"energy_in_a_vacuum": -31.6, "the_continuum": 7.1, "zero_point_energy": 9.2, "thermal_enthalpy": -0.4, "minus_T_times_entropy": 54.9}, "the_same_rise_by_the_structures'_B3LYP-D4_kJ_per_mol": 42.0}, "rates": [{"celsius": 25, "barrier_by_ωB97M-V_kJ_per_mol": 39.2, "log10_of_the_rate_per_second_with_1_mol_per_L_of_etchant": {"ωB97M-V": 5.9, "PBE0-D3(BJ)": 5.1, "r²SCAN-D4": 6.2, "LC-ωPBE-D3(BJ)": 4.9, "ωB97M-V in C-PCM": 5.9}}, {"celsius": 80, "barrier_by_ωB97M-V_kJ_per_mol": 49.2, "log10_of_the_rate_per_second_with_1_mol_per_L_of_etchant": {"ωB97M-V": 5.6, "PBE0-D3(BJ)": 4.9, "r²SCAN-D4": 5.8, "LC-ωPBE-D3(BJ)": 4.8, "ωB97M-V in C-PCM": 5.6}}], "another_path": {"mechanism": "associative: the centre takes a new group, and the bond breaks afterwards", "points": ["the reactants' complex", {"point": "held point 1", "what": "No lower saddle was found for this part, in which Si2–O9 forms. In its place this is the structure relaxed with Si2–O9 held apart, from which DFT falls to the bonded side when it's let go.", "force_left_on_that_bond_eV_per_ang": 0.07, "free_energy_at_25_C_kJ_per_mol": {"ωB97M-V": 42.5, "PBE0-D3(BJ)": 45.2, "r²SCAN-D4": 39.5, "LC-ωPBE-D3(BJ)": 46.6, "ωB97M-V in C-PCM": 46.8}, "energy_without_thermal_terms_by_ωB97M-V_kJ_per_mol": -23.1, "centre": "Si2", "centre's_charge": 1.22, "centre's_neighbours": [{"atoms": "Si2–Ge5", "group": "GeH₃, which leaves", "length_ang": 2.398, "bond_order": 0.94, "charge": 0.2}, {"atoms": "Si2–F1", "group": "F", "length_ang": 1.636, "bond_order": 0.61, "charge": -0.59, "hydrogen_bonds_accepted": 0, "angle_from_the_leaving_atom": 107}, {"atoms": "Si2–F3", "group": "F", "length_ang": 1.629, "bond_order": 0.62, "charge": -0.58, "hydrogen_bonds_accepted": 0, "angle_from_the_leaving_atom": 110}, {"atoms": "Si2–Ge4", "group": "GeH₃", "length_ang": 2.399, "bond_order": 0.94, "charge": 0.19, "angle_from_the_leaving_atom": 121}, {"atoms": "Si2–O9", "group": "OH₂", "length_ang": 3.368, "bond_order": 0, "charge": -0.86, "hydrogen_bonds_accepted": 0, "angle_from_the_leaving_atom": 70}]}, {"point": "intermediate 3", "what": "an adduct", "molecules": "Ge₂SiH₈OF₂ + OH⁻ + 2 H₂O", "free_energy_at_25_C_kJ_per_mol": {"ωB97M-V": 30.6, "PBE0-D3(BJ)": 29.8, "r²SCAN-D4": 22.3, "LC-ωPBE-D3(BJ)": 31.8, "ωB97M-V in C-PCM": 23.5}, "energy_without_thermal_terms_by_ωB97M-V_kJ_per_mol": -37.9, "centre": "Si2", "centre's_charge": 1.24, "centre's_neighbours": [{"atoms": "Si2–Ge5", "group": "GeH₃, which leaves", "length_ang": 2.398, "bond_order": 0.91, "charge": 0.15}, {"atoms": "Si2–F1", "group": "F", "length_ang": 1.652, "bond_order": 0.59, "charge": -0.6, "hydrogen_bonds_accepted": 0, "angle_from_the_leaving_atom": 116}, {"atoms": "Si2–F3", "group": "F", "length_ang": 1.711, "bond_order": 0.49, "charge": -0.65, "hydrogen_bonds_accepted": 0, "angle_from_the_leaving_atom": 95}, {"atoms": "Si2–Ge4", "group": "GeH₃", "length_ang": 2.396, "bond_order": 0.92, "charge": 0.16, "angle_from_the_leaving_atom": 124}, {"atoms": "Si2–O7", "group": "OH₂", "length_ang": 1.991, "bond_order": 0.35, "charge": -0.75, "hydrogen_bonds_accepted": 0, "angle_from_the_leaving_atom": 90}]}, {"point": "saddle 4", "what": "Between the two ends of its descents, H21 moves from O6 to O7 and H22 moves from O9 to O6.", "unstable_mode_per_cm": "638i", "that_mode_mostly_changes": ["O7–H21", "O6–H21"], "free_energy_at_25_C_kJ_per_mol": {"ωB97M-V": 25.7, "PBE0-D3(BJ)": 23.2, "r²SCAN-D4": 14.1, "LC-ωPBE-D3(BJ)": 25.8, "ωB97M-V in C-PCM": 16.8}, "energy_without_thermal_terms_by_ωB97M-V_kJ_per_mol": -37.0, "note": "By ωB97M-V, with the thermal terms, it lies under a neighbouring minimum, and so is no barrier from that side.", "centre": "Si2", "centre's_charge": 1.25, "centre's_neighbours": [{"atoms": "Si2–Ge5", "group": "GeH₃, which leaves", "length_ang": 2.399, "bond_order": 0.91, "charge": 0.15}, {"atoms": "Si2–F1", "group": "F", "length_ang": 1.653, "bond_order": 0.59, "charge": -0.6, "hydrogen_bonds_accepted": 0, "angle_from_the_leaving_atom": 116}, {"atoms": "Si2–F3", "group": "F", "length_ang": 1.717, "bond_order": 0.49, "charge": -0.65, "hydrogen_bonds_accepted": 0, "angle_from_the_leaving_atom": 95}, {"atoms": "Si2–Ge4", "group": "GeH₃", "length_ang": 2.398, "bond_order": 0.91, "charge": 0.16, "angle_from_the_leaving_atom": 124}, {"atoms": "Si2–O9", "group": "OH₂", "length_ang": 1.956, "bond_order": 0.37, "charge": -0.76, "hydrogen_bonds_accepted": 0, "angle_from_the_leaving_atom": 90}], "other_changing_bonds": [{"atoms": "O6–H21", "length_ang": 1.149, "bond_order": 0.5}, {"atoms": "O6–H22", "length_ang": 1.482, "bond_order": 0.23}, {"atoms": "O7–H21", "length_ang": 1.292, "bond_order": 0.37}, {"atoms": "O9–H22", "length_ang": 1.049, "bond_order": 0.62}]}, "intermediate 1", "saddle 2", "intermediate 2", "saddle 3", "the products' complex"], "barrier_at_25_C_kJ_per_mol": {"ωB97M-V": 42.5, "PBE0-D3(BJ)": 45.2, "r²SCAN-D4": 39.5, "LC-ωPBE-D3(BJ)": 46.6, "ωB97M-V in C-PCM": 46.8}}, "net_reaction": {"about": "That bond's reaction with the neutral reagent, between separate molecules in the continuum with no explicit water, each at 1 mol/L but for water, which is pure. Against eight measured equilibria, ωB97M-V's net reactions are 28 kJ/mol (109%) too favourable for the four in which HF replaces a borate's OH, and 6 (47%) off on average for the rest.", "smiles": "F[Si](F)([GeH3])[GeH3] + O >> O[Si](F)(F)[GeH3] + [GeH4]", "free_energy_at_25_C_kJ_per_mol": {"ωB97M-V": -113.8, "PBE0-D3(BJ)": -97.4, "r²SCAN-D4": -110.2, "LC-ωPBE-D3(BJ)": -105.5, "CCSD(T)": -110.0, "ωB97M-V in C-PCM": -119.4}, "energy_without_thermal_terms_by_ωB97M-V_kJ_per_mol": -98.0}, "starts_in_the_search": 7916, "doubts": ["Some of these results are doubtful; see the notes after them."], "series": ["Si–GeH₃, with F or GeH₃ on the centre, in which what changes is the number of GeH₃ groups on the centre", "Si(GeH₃)–GeH₃, with H or F on the centre, in which what changes is the number of F groups on the centre", "Si(GeH₃)–GeH₃, with OH or F on the centre, in which what changes is the number of F groups on the centre", "MF₂ with two M′H₃ groups, one of which leaves, in which what changes is the elements M and M′", "Si(GeH₃)F₂–GeH₃ with each etchant"], "structures_ang": {"the separate cluster": ["F -2.031 0.444 -0.873", "Si -0.818 0.117 0.166", "F -1.579 0.070 1.608", "Ge 0.021 -2.073 -0.325", "Ge 0.701 1.970 0.179", "H -1.099 -3.116 -0.157", "H 0.538 -2.091 -1.774", "H 1.180 -2.392 0.636", "H -0.047 3.262 0.555", "H 1.813 1.694 1.206", "H 1.323 2.115 -1.221"], "the reactants' complex": ["F -0.122 -1.649 -0.565", "Si 0.523 -0.636 -1.670", "F 0.675 -1.689 -2.932", "Ge -1.096 0.955 -2.426", "Ge 2.775 -0.045 -1.123", "O 0.995 -0.782 2.705", "O -1.571 -1.227 3.140", "O -2.155 0.575 1.472", "O 0.275 0.898 0.457", "H -1.461 0.695 -3.904", "H -0.527 2.380 -2.305", "H -2.377 0.852 -1.577", "H 2.911 1.488 -1.071", "H 3.162 -0.629 0.248", "H 3.750 -0.589 -2.188", "H 0.950 -0.176 1.941", "H 0.022 -0.995 2.889", "H -1.839 -2.100 2.820", "H -2.726 0.206 0.782", "H -1.961 -0.213 2.146", "H -0.663 0.840 0.810", "H 0.461 1.842 0.350"], "saddle 1": ["F -3.363 -0.268 0.425", "Si -1.798 0.163 0.108", "F -1.087 -1.278 0.395", "Ge -1.821 0.721 -2.217", "Ge -1.291 1.753 1.821", "O 1.610 -1.646 -1.871", "O 0.688 0.640 -0.405", "O 2.183 -0.360 1.466", "O 2.546 -2.555 0.481", "H -1.169 2.100 -2.426", "H -3.270 0.780 -2.748", "H -1.042 -0.328 -3.031", "H -2.553 2.088 2.645", "H -0.762 3.053 1.187", "H -0.218 1.189 2.770", "H 1.241 -0.794 -1.565", "H 0.937 1.564 -0.556", "H 1.275 0.307 0.358", "H 1.659 -0.446 2.275", "H 2.341 -1.443 1.039", "H 1.963 -2.049 -1.025", "H 1.929 -3.188 0.874"], "intermediate 1": ["F 0.021 0.708 -1.717", "Si 0.542 -0.732 -0.771", "F 1.070 -2.096 0.167", "Ge 1.236 -1.723 -2.846", "Ge -1.687 -1.016 0.084", "O -1.117 1.950 2.335", "O 1.642 0.243 0.085", "O 1.135 0.428 2.770", "O -0.710 2.961 -0.251", "H 1.933 -3.101 -2.714", "H 0.034 -1.939 -3.801", "H 2.220 -0.808 -3.620", "H -2.351 -2.285 -0.515", "H -1.706 -1.233 1.619", "H -2.664 0.151 -0.208", "H -1.867 1.338 2.286", "H 1.382 0.299 1.822", "H 1.646 1.166 -0.210", "H 0.919 -0.460 3.094", "H -0.338 1.374 2.539", "H -0.486 2.185 -0.801", "H -0.853 2.590 0.650"], "saddle 2": ["F -2.449 0.037 0.018", "Si -1.409 -0.118 -1.225", "F -2.368 -1.099 -2.144", "Ge -1.092 1.754 -2.645", "Ge 0.150 1.886 0.758", "O -0.217 -1.184 -0.896", "O 2.253 -0.765 -0.014", "O -0.631 -2.787 1.380", "O 1.346 -1.222 2.549", "H -1.784 2.984 -2.032", "H -1.676 1.522 -4.064", "H 0.415 2.034 -2.777", "H 1.721 2.206 0.735", "H 0.159 1.278 2.247", "H -0.295 3.352 1.220", "H 0.626 -1.818 2.232", "H 0.917 -0.349 2.627", "H 0.696 -0.909 -0.590", "H -0.358 -3.704 1.225", "H 2.488 0.176 -0.053", "H 2.056 -0.928 0.944", "H -0.547 -2.345 0.506"], "intermediate 2": ["F -2.964 1.270 0.676", "Si -2.030 0.475 1.735", "F -3.022 0.289 3.000", "Ge -1.417 -1.640 0.841", "Ge -0.030 1.172 -2.508", "O -0.850 1.437 2.257", "O 2.101 -1.398 -1.885", "O 1.366 1.598 0.933", "O 2.374 -0.932 0.800", "H -0.402 -2.302 1.789", "H -0.785 -1.449 -0.544", "H -2.672 -2.523 0.730", "H -0.180 2.230 -3.701", "H -1.604 1.035 -2.257", "H 0.150 2.319 -1.390", "H 1.758 -1.515 1.269", "H 1.621 -2.217 -2.082", "H 0.030 1.504 1.750", "H 1.068 1.805 0.025", "H 1.747 0.682 0.877", "H 2.268 -1.169 -0.157", "H 1.473 -0.672 -2.156"], "saddle 3": ["F -0.034 -3.202 -0.499", "Si 0.296 -2.100 0.648", "F -0.685 -2.579 1.852", "Ge 2.562 -2.285 1.330", "Ge -2.793 0.292 -1.095", "O -0.119 -0.640 0.138", "O 0.223 1.745 1.509", "O -0.225 3.135 -0.861", "O 1.264 0.887 -1.841", "H 3.475 -1.961 0.134", "H 2.829 -1.276 2.460", "H 2.862 -3.708 1.833", "H -4.161 0.211 -0.307", "H -2.826 1.839 -1.448", "H -3.285 -0.268 -2.489", "H 0.159 0.856 1.090", "H 1.152 1.828 1.773", "H -1.167 -0.353 -0.318", "H -1.121 2.851 -1.111", "H -0.087 2.730 0.028", "H 0.808 1.730 -1.632", "H 0.872 0.266 -1.194"], "the products' complex": ["F -0.882 0.497 -2.156", "Si -0.892 -0.654 -0.886", "F -0.895 -1.823 0.423", "Ge -2.754 -1.832 -1.832", "Ge 1.594 0.252 2.795", "O 0.589 2.752 0.013", "O 0.698 -1.073 -1.280", "O 2.414 1.148 -1.442", "O -1.123 0.606 0.218", "H -3.283 -1.277 -3.179", "H -2.424 -3.326 -2.087", "H -3.973 -1.847 -0.872", "H 2.354 -0.333 3.999", "H 1.949 -0.538 1.526", "H 0.081 0.159 3.057", "H 1.990 1.728 2.616", "H 1.069 -1.742 -0.685", "H 1.857 1.788 -0.947", "H -0.055 2.009 0.116", "H -1.150 0.305 1.139", "H 1.868 0.332 -1.436", "H 0.969 2.867 0.898"], "held point 1": ["F 2.916 -0.089 -1.808", "Si 1.693 -0.280 -0.738", "F 0.620 0.829 -1.258", "Ge 0.803 -2.477 -1.112", "Ge 2.537 0.365 1.412", "O -2.739 1.786 -0.694", "O -2.516 -0.768 -0.625", "O -1.174 2.322 1.265", "O -0.785 -0.429 1.538", "H 1.945 -3.389 -1.600", "H 0.213 -3.055 0.183", "H -0.290 -2.412 -2.195", "H 2.375 -0.800 2.402", "H 1.784 1.600 1.934", "H 4.036 0.705 1.281", "H -2.430 2.165 -1.529", "H -2.036 -1.064 -1.412", "H -2.602 0.260 -0.720", "H -0.354 2.696 0.911", "H -1.780 2.157 0.440", "H -0.847 0.555 1.541", "H -1.368 -0.677 0.784"], "intermediate 3": ["F -2.189 0.726 1.599", "Si -1.472 1.129 0.166", "F -2.214 2.671 0.186", "Ge -2.525 0.449 -1.876", "Ge 0.771 1.966 0.316", "O 1.142 -1.496 -1.344", "O -0.774 -0.734 0.255", "O 0.632 -1.529 2.300", "O 2.528 -2.066 0.706", "H -3.672 -0.549 -1.588", "H -1.527 -0.273 -2.808", "H -3.129 1.633 -2.663", "H 0.831 3.507 0.420", "H 1.582 1.557 -0.935", "H 1.516 1.383 1.538", "H 1.520 -0.710 -1.765", "H -0.099 -0.998 -0.456", "H -0.315 -1.000 1.122", "H 0.893 -0.780 2.855", "H 1.464 -1.733 1.692", "H 1.775 -1.713 -0.538", "H 3.260 -1.442 0.817"], "saddle 4": ["F -0.649 0.544 2.658", "Si -1.210 -0.324 1.368", "F -2.777 -0.393 2.067", "Ge -0.935 -2.706 1.360", "Ge -1.908 0.953 -0.540", "O 1.823 1.987 0.513", "O 2.127 1.583 -1.873", "O 1.288 -0.867 -1.728", "O 0.649 -0.232 0.764", "H -2.258 -3.477 1.570", "H 0.037 -3.147 2.482", "H -0.320 -3.194 0.028", "H -1.123 2.279 -0.657", "H -1.644 0.167 -1.845", "H -3.414 1.305 -0.517", "H 1.204 2.726 0.606", "H 1.643 0.083 -1.868", "H 3.064 1.663 -2.102", "H 0.832 -0.598 -0.155", "H 0.477 -0.916 -2.257", "H 1.994 1.849 -0.615", "H 1.100 0.715 0.742"]}, "notes_on_the_results": {"doubts": ["The highest point of the climb is the reactants' complex, and no saddle, so the barrier is only a rough one."]}, "run_times": ["search by a learned potential (OrbMol-v2) plus a model of solvation, 3 runs (11 to 22 atoms): 70 to 1,017 s each on 16 vCPUs (AMD EPYC).", "convergence of saddles, with the descents to their ends, by B3LYP-D4 in C-PCM water, in PySCF, 5 runs (22 atoms): 472 to 869 s each on 8 vCPUs (AMD EPYC, Intel Xeon).", "relaxation of the lowest candidates by B3LYP-D4 in C-PCM water, in PySCF, 6 runs (22 atoms): 45 to 476 s each on 8 vCPUs (AMD EPYC, Intel Xeon).", "vibrations by B3LYP-D4 in C-PCM water, in PySCF, 10 runs (22 atoms): 535 to 810 s each on 16 vCPUs (AMD EPYC, Intel Xeon).", "relaxation of the lowest candidates by B3LYP-D4 in C-PCM water, in PySCF, 5 runs (3 to 11 atoms): 17 to 116 s each on 4 vCPUs (AMD EPYC, Intel Xeon).", "vibrations by B3LYP-D4 in C-PCM water, in PySCF, 5 runs (3 to 11 atoms): 7 to 388 s each on 4 vCPUs (AMD EPYC).", "search by a learned potential (OrbMol-v2) plus a model of solvation, 3 runs (3 to 9 atoms): 10 to 170 s each on 4 vCPUs (AMD EPYC).", "def2-TZVPD single points in PySCF, in four functionals in SMD water, and in ωB97M-V also in C-PCM and a vacuum, 15 runs (3 to 22 atoms): 18 to 925 s each on 4 vCPUs (AMD EPYC, Intel Xeon)."]}